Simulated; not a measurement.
{"title": "β-hydride elimination, on hydroxylated wurtzite ZnO(0001), with 5.6 bridging OH per nm²: first ZnEt₂ binds at O–H and loses Et as C₂H₆; and in this step the grafted group's Et gives a hydrogen to the central atom and leaves", "sort": "β-hydride elimination", "process": "Steps of this sort occur in a precursor's thermal decomposition, as in chemical vapour deposition. These molecules and this surface are one of many combinations that were calculated for comparison, and need not be a working process.", "equation": "O–ZnEt* → O–ZnH* + CH₂=CH₂", "notation": "A star marks what is bound to the surface. The atoms before a grafted atom count the surface's hydrogens that its ligands have taken, and it may be bonded to more. Et is ethyl.", "surface": "hydroxylated wurtzite ZnO(0001), with 5.6 bridging OH per nm², carrying the product of O–H* + ZnEt₂ → O–ZnEt* + C₂H₆. Its Zn atom is bonded to one O and one OH of the face's own", "molecules": ["ZnEt₂, diethylzinc (DEZ)"], "series": [{"series": "on several surfaces: first ZnEt₂ binds at X–H and loses Et as C₂H₆; and in this step the grafted group's Et gives a hydrogen to the central atom and leaves", "what_changes": "the surface", "here": "hydroxylated wurtzite ZnO(0001), with 5.6 bridging OH per nm²"}], "method": {"slab": "The slab was cut from the bulk crystal, with 4 bilayers, of which the lowest 2 are held. It has one OH for every two top Zn, at places that were sought with the learned potential PET-MAD and ranked in r²SCAN+rVV10. Its back has H on half of the O, which fills its bands. The cell has r²SCAN+rVV10's own lattice constants. The slab is undoped, so the field of the crystal's spontaneous polarisation isn't screened by carriers. For this record DFT relaxed all but the 54 held atoms of the slab's 121 (Zn₄₉C₂H₁₆O₅₄), in a periodic cell of 11.17 by 11.17 Å at 120° (1.08 nm²) that is 27.5 Å high.", "dft": "Plane-wave PAW DFT in our DFT code, with a cutoff of 540 eV (around which the plane waves fade out), the Γ point alone, Gaussian smearing of 0.01 eV and a dipole correction. Each gas is one molecule in a box, at the same cutoff. Structures were converged on r²SCAN+rVV10's own forces, to 0.03 eV/Å unless a doubt says otherwise, by our optimiser, in which a learned potential only chooses the next point. Each energy is then a single point with a search for lower electronic states, magnetic ones included. The values in HSE06-D3(BJ), rev-vdW-DF2, RPBE and ωB97M-V are such single points on r²SCAN+rVV10's structures, and not those methods' own minima or saddles. RPBE has no dispersion term, so can put a state that dispersion binds, as it does a large adsorbed molecule, far too high.", "search": "Paths were searched with the potential PET-MAD (PET-MAD-S 1.6, learned from r²SCAN without spin), with D3(BJ) added. From 1 choice of reacting atoms it relaxed 221 poses with the bonds half made, tried to climb from 32 of them to saddles, and drove the bonds from 20 other starts, and found 19 paths, repeats included. A second learned potential made 139 further searches for saddles. 4 of the lowest paths were then tried in DFT. The record gives one that runs downhill from the gas if there is one, and otherwise the lowest, preferring those without side reactions. Each saddle has a negative curvature in DFT, and was followed down on both sides. A lower path, or another reaction altogether, may exist.", "zero_point_terms": "They are harmonic, from the vibrations of 11 atoms at and around the reacting bonds, with all the others held. Each is for r²SCAN+rVV10's own states, and needn't suit a method whose value is between others.", "warnings": "The optimiser's points go through the program's interface for dynamics, which can warn of a trajectory's energy whenever the search jumps to an unrelated structure. A real change of electronic state at a given structure shows against its single point, and is then listed as a doubt."}, "known_errors": ["This sort of step hasn't been checked against measurements. Where 17 of our saddles' energies from the gas were set against experiments, mostly for small molecules on silicon and metals, r²SCAN+rVV10 was off by 0.38 eV on average (70% of their mean size), and too low in 16. On the same structures the error was 0.30 eV (55%) in rev-vdW-DF2, 0.28 eV (51%) in RPBE.", "In 97 random steps of this kind, searched with one potential, a second search with twice the tries found a path more than 0.1 eV lower, or one with no barrier, in 16, where barriers averaged 0.9 eV. Three slower ones hadn't ended, and neither search can find a mechanism that wasn't among its routes.", "On our structures, mostly of non-metals, VASP's single points repeated 133 of r²SCAN+rVV10's barriers to 0.008 eV on average (1% of their mean size), and 159 reaction energies to 0.012 eV (1%). A finer k-mesh moved such values by under 0.01 eV on average (under 1%), and by 0.17 eV at most.", "Energies are electronic ones, extrapolated to no smearing, with no zero-point, thermal or entropy terms and no spin–orbit coupling. They hold for this slab and coverage, and the slab's size wasn't varied for this case."], "reacting_bonds": {"site_and_mechanism": "from a CH₃ bonded to one C", "bonds_to_form": ["Zn114–H119"], "bonds_to_break": ["C115–H119"], "bonds_free_to_break_or_stay": ["Zn114–C116"]}, "outcome": "One saddle was found on the path.", "values": [{"quantity": "barrier", "definition": "The energy of the saddle less that of the surface before the step.", "eV": {"r²SCAN+rVV10": 1.7, "HSE06-D3(BJ)": 1.84, "rev-vdW-DF2": 1.7, "RPBE": 1.77, "ωB97M-V": 1.95}, "agreement": "The slab's 4 methods with dispersion span 0.25 eV, or 15% of r²SCAN+rVV10's value.", "zero_point_term_to_add_eV": {"r²SCAN+rVV10": -0.14}}, {"quantity": "reverse barrier", "definition": "The energy of the saddle less that of the path's end.", "eV": {"r²SCAN+rVV10": 0.67, "HSE06-D3(BJ)": 0.67, "rev-vdW-DF2": 0.64, "RPBE": 0.72, "ωB97M-V": 0.9}, "agreement": "The slab's 4 methods with dispersion span 0.26 eV, or 39% of r²SCAN+rVV10's value.", "zero_point_term_to_add_eV": {"r²SCAN+rVV10": -0.03}}, {"quantity": "reaction energy", "definition": "The energy of the products apart less that of the surface before the step. It's negative where the step releases energy. The surface after was relaxed from this path's end, and may not be in its lowest form.", "eV": {"r²SCAN+rVV10": 1.48, "HSE06-D3(BJ)": 1.55, "rev-vdW-DF2": 1.39, "RPBE": 1.08, "ωB97M-V": 1.44}, "agreement": "The slab's 4 methods with dispersion agree on the sign, and span 0.16 eV, or 11% of r²SCAN+rVV10's value. RPBE, without dispersion, has the same sign as r²SCAN+rVV10.", "zero_point_term_to_add_eV": {"r²SCAN+rVV10": -0.16}}, {"quantity": "reaction energy to the lowest product found", "definition": "The same equation's energy, to the lowest product of a separate search over sites and conformers, which a learned potential proposed and DFT relaxed. No path to that product was calculated. This case's series take this value. Its route or site, before it relaxed: from a CH₃ bonded to one C. In it Zn114 is bonded to H119, O106 and O105; H119 is bonded to Zn114.", "eV": {"r²SCAN+rVV10": 1.3, "HSE06-D3(BJ)": 1.35, "rev-vdW-DF2": 1.13, "RPBE": 0.68, "ωB97M-V": 1.18}, "agreement": "The slab's 4 methods with dispersion agree on the sign, and span 0.22 eV, or 17% of r²SCAN+rVV10's value. RPBE, without dispersion, has the same sign as r²SCAN+rVV10."}, {"quantity": "reaction energy before anything leaves", "definition": "The energy of the path's end less that of the surface before the step.", "eV": {"r²SCAN+rVV10": 1.03, "HSE06-D3(BJ)": 1.17, "rev-vdW-DF2": 1.06, "RPBE": 1.05, "ωB97M-V": 1.05}, "agreement": "The slab's 4 methods with dispersion agree on the sign, and span 0.14 eV, or 14% of r²SCAN+rVV10's value. RPBE, without dispersion, has the same sign as r²SCAN+rVV10.", "zero_point_term_to_add_eV": {"r²SCAN+rVV10": -0.11}}, {"quantity": "desorption energy of what leaves", "definition": "The energy of the products apart less that of the path's end. It includes the surface's relaxation afterwards, and no barrier to it was searched for.", "eV": {"r²SCAN+rVV10": 0.45, "HSE06-D3(BJ)": 0.38, "rev-vdW-DF2": 0.33, "RPBE": 0.03, "ωB97M-V": 0.39}, "agreement": "The slab's 4 methods with dispersion agree on the sign, and span 0.12 eV, or 27% of r²SCAN+rVV10's value.", "zero_point_term_to_add_eV": {"r²SCAN+rVV10": -0.06}}], "rate_constants": {"about": "log₁₀ of rates in s⁻¹ over one saddle at one site, by harmonic transition-state theory. Each takes its method's energies, and r²SCAN+rVV10's quantum vibrations of the atoms that the zero-point terms cover, with those under 50 cm⁻¹ raised to that. The spread is that of the methods with dispersion. It isn't the whole error, since tunnelling, other paths, anharmonic motion and the other atoms' entropy are left out. None is given where a barrier is too low for the theory, or from a molecule that the method binds by under 3kT. They haven't been checked against measurements, and aren't rates of growth or etching.", "tables": [{"of": "From the surface before the step over the saddle.", "rates": [{"celsius": 100, "log10_per_second": {"r²SCAN+rVV10": -9.0, "HSE06-D3(BJ)": -10.9, "rev-vdW-DF2": -9.0, "RPBE": -9.9, "ωB97M-V": -12.4}, "spread_in_decades": 3.4}, {"celsius": 200, "log10_per_second": {"r²SCAN+rVV10": -4.5, "HSE06-D3(BJ)": -6.0, "rev-vdW-DF2": -4.5, "RPBE": -5.3, "ωB97M-V": -7.2}, "spread_in_decades": 2.7}, {"celsius": 300, "log10_per_second": {"r²SCAN+rVV10": -1.6, "HSE06-D3(BJ)": -2.8, "rev-vdW-DF2": -1.6, "RPBE": -2.2, "ωB97M-V": -3.8}, "spread_in_decades": 2.2}, {"celsius": 400, "log10_per_second": {"r²SCAN+rVV10": 0.5, "HSE06-D3(BJ)": -0.5, "rev-vdW-DF2": 0.5, "RPBE": 0.0, "ωB97M-V": -1.4}, "spread_in_decades": 1.9}]}, {"of": "Backwards from the path's end over the saddle. The molecule can desorb instead, so this doesn't rank gases by how readily they react.", "rates": [{"celsius": 100, "log10_per_second": {"r²SCAN+rVV10": 3.3, "HSE06-D3(BJ)": 3.3, "rev-vdW-DF2": 3.7, "RPBE": null, "ωB97M-V": 0.2}, "spread_in_decades": 3.5}, {"celsius": 200, "log10_per_second": {"r²SCAN+rVV10": 5.1, "HSE06-D3(BJ)": 5.1, "rev-vdW-DF2": 5.4, "RPBE": null, "ωB97M-V": 2.6}, "spread_in_decades": 2.8}, {"celsius": 300, "log10_per_second": {"r²SCAN+rVV10": 6.3, "HSE06-D3(BJ)": 6.3, "rev-vdW-DF2": 6.6, "RPBE": null, "ωB97M-V": 4.2}, "spread_in_decades": 2.4}, {"celsius": 400, "log10_per_second": {"r²SCAN+rVV10": 7.1, "HSE06-D3(BJ)": 7.2, "rev-vdW-DF2": 7.4, "RPBE": null, "ωB97M-V": 5.4}, "spread_in_decades": 2.0}]}]}, "states": {"about": "All of these are r²SCAN+rVV10's, unless a key names another method. An atom's number is its place in the cell, and a bonded neighbour is any atom within about 1.3 times the sum of the covalent radii, which at a saddle can be a mere contact. Energies count from the surface before the step, with any arriving gas far away. An imaginary wavenumber is from DFT's curvature along a direction that the optimiser's model gave, so its size is a lower limit. Stiff vibrations are the harmonic ones above 1300 cm⁻¹, of the atoms around the reacting bonds alone. A slab's gap and edges are those of the whole thin slab at its k-points, surface states and underside included, so they aren't the material's own. Where a molecule has no bound empty level, its LUMO is a state of its box. The dipole is the whole cell's, and is positive where its positive end is on top.", "in_order": [{"state": "the surface before the step", "is": "a minimum", "energy_eV": 0.0, "lengths_Å": {"Zn114–H119": 3.07, "C115–H119": 1.1, "Zn114–C116": 1.96}, "bonded_neighbours_Å": {"Zn114": "O106 1.87, O105 2.02, C116 1.96", "C115": "H118 1.09, H119 1.10, H117 1.10, C116 1.53", "C116": "H121 1.09, H120 1.10, C115 1.53, Zn114 1.96", "H119": "C115 1.10"}, "bader_charges_e": {"Zn114": 1.01, "C115": 0.06, "C116": -0.27, "H119": -0.05}, "gap_eV": {"r²SCAN+rVV10": 1.57, "HSE06-D3(BJ)": 2.75}, "band_edges_from_the_vacuum_eV": {"r²SCAN+rVV10": {"highest_filled": -4.95, "lowest_empty": -3.38}, "HSE06-D3(BJ)": {"highest_filled": -5.64, "lowest_empty": -2.89}}, "dipole_e_Å": -0.09}, {"state": "the path's start", "is": "a minimum", "energy_eV": 0.0, "lengths_Å": {"Zn114–H119": 3.06, "C115–H119": 1.09, "Zn114–C116": 1.96}}, {"state": "the saddle", "is": "a saddle", "energy_eV": 1.7, "lengths_Å": {"Zn114–H119": 1.88, "C115–H119": 1.62, "Zn114–C116": 2.11}, "angles_deg": {"C115–H119–Zn114": 83, "C116–Zn114–H119": 80}, "imaginary_wavenumber_per_cm": 555, "stiff_vibrations_per_cm": [1355, 1449, 1508, 3101, 3126, 3183, 3220, 3848], "bonded_neighbours_Å": {"Zn114": "O106 1.84, O105 1.96, H119 1.88, C116 2.11, C115 2.33", "C115": "H117 1.08, H118 1.08, C116 1.41, Zn114 2.33", "C116": "H121 1.08, H120 1.08, C115 1.41, Zn114 2.11", "H119": "Zn102 1.76, Zn114 1.88"}, "bader_charges_e": {"Zn114": 1.15, "C115": -0.06, "C116": -0.23, "H119": -0.3}, "gap_eV": {"r²SCAN+rVV10": 1.29, "HSE06-D3(BJ)": 2.36}, "dipole_e_Å": 0.06, "other_bonds_since_the_reactants": "Zn102–H119 formed, and Zn102–O106 parted"}, {"state": "the path's end", "is": "a minimum", "energy_eV": 1.03, "lengths_Å": {"Zn114–H119": 1.65, "C115–H119": 3.05, "Zn114–C116": 2.38}, "bonded_neighbours_Å": {"Zn114": "H119 1.65, O106 1.86, O105 2.00, C116 2.38", "C115": "H118 1.08, H117 1.08, C116 1.34", "C116": "H121 1.08, H120 1.08, C115 1.34, Zn114 2.38", "H119": "Zn114 1.65, Zn102 1.78"}, "bader_charges_e": {"Zn114": 1.1, "C115": -0.08, "C116": -0.08, "H119": -0.42}, "gap_eV": {"r²SCAN+rVV10": 1.63, "HSE06-D3(BJ)": 2.88}, "dipole_e_Å": 0.37, "other_bonds_since_the_reactants": "Zn102–H119 formed, and Zn102–O106 parted"}, {"state": "the surface after the step", "is": "a minimum", "lengths_Å": {"Zn114–H119": 1.64}, "stiff_vibrations_per_cm": [1477, 3830], "bonded_neighbours_Å": {"Zn114": "H119 1.64, O106 1.83, O105 1.95", "H119": "Zn114 1.64, Zn102 1.83"}, "bader_charges_e": {"Zn114": 1.07, "H119": -0.41}, "gap_eV": {"r²SCAN+rVV10": 1.64, "HSE06-D3(BJ)": 2.89}, "band_edges_from_the_vacuum_eV": {"r²SCAN+rVV10": {"highest_filled": -4.81, "lowest_empty": -3.17}, "HSE06-D3(BJ)": {"highest_filled": -5.55, "lowest_empty": -2.66}}, "dipole_e_Å": 0.01, "other_bonds_since_the_reactants": "Zn102–H119 formed, and Zn102–O106 parted"}, {"state": "the leaving gas", "is": "a molecule of C₂H₄", "stiff_vibrations_per_cm": [1383, 1473, 1684, 3119, 3136, 3196, 3226], "bonded_neighbours_Å": {"C115": "H117 1.08, H118 1.08, C116 1.32", "C116": "H121 1.08, H120 1.08, C115 1.32"}, "bader_charges_e": {"C115": -0.03, "C116": -0.03}, "homo_lumo_gap_eV": {"r²SCAN+rVV10": 6.24, "HSE06-D3(BJ)": 7.1}}]}, "structures": {"about": "Positions in Å of the reacting groups and the atoms that hold them, with the vacuum along +z. The slab is periodic in its plane, so two bonded atoms may be printed a cell apart. The minima and saddles are r²SCAN+rVV10's.", "the path's start": "Zn102 -1.81 6.37 15.27; O105 -1.60 3.69 17.28; O106 -0.22 6.27 16.65; Zn114 -1.39 5.58 17.94; C115 -3.14 7.69 18.83; C116 -2.57 6.35 19.30; H117 -3.74 7.56 17.92; H118 -3.80 8.16 19.57; H119 -2.36 8.41 18.59; H120 -3.38 5.65 19.54; H121 -2.01 6.49 20.24", "the saddle": "Zn102 -2.01 6.41 15.33; O105 -1.61 3.77 17.30; O106 0.51 6.26 16.94; Zn114 -0.99 5.58 17.76; C115 -2.78 6.80 18.60; C116 -1.92 6.21 19.54; H117 -3.75 6.36 18.39; H118 -2.74 7.88 18.44; H119 -2.39 6.60 17.04; H120 -2.23 5.29 20.03; H121 -1.19 6.82 20.06", "the path's end": "Zn102 -2.06 6.43 15.33; O105 -1.55 3.67 17.33; O106 0.56 6.23 16.96; Zn114 -1.09 5.60 17.56; C115 -1.58 5.88 19.96; C116 -0.33 5.42 19.80; H117 -2.42 5.20 20.08; H118 -1.80 6.94 19.99; H119 -2.39 6.49 17.08; H120 -0.12 4.36 19.79; H121 0.51 6.09 19.69"}, "run_times": ["search for the lowest product with the learned potential PET-MAD and D3(BJ), 2 runs (121 to 129 atoms): 376 to 408 s each on 16 vCPUs (AMD EPYC, Intel Xeon).", "first guesses at the step's saddles with the learned potential PET-MAD and D3(BJ), 2 runs (121 to 129 atoms): 490 to 501 s each on 16 vCPUs (AMD EPYC).", "relaxations with a learned potential, and not DFT, 2 runs (115 to 121 atoms): 10 to 71 s each on one shared H100.", "checks of the proposed structures with the learned potential PET-MAD and D3(BJ), 3 runs (121 to 129 atoms): 35 to 108 s each on 8 vCPUs (AMD EPYC, Intel Xeon).", "r²SCAN+rVV10 relaxation in our DFT code, with the learned potential PET-MAD choosing the steps, 10 runs (114 to 121 atoms): 30 to 98 s each on 16 vCPUs (AMD EPYC, Intel Xeon).", "r²SCAN+rVV10 single point in our DFT code, with a search for lower electronic states, 13 runs (114 to 121 atoms): 41 to 152 s each on 16 vCPUs (AMD EPYC, Intel Xeon).", "r²SCAN+rVV10 relaxation of a molecule in our DFT code, with the learned potential PET-MAD choosing the steps, 2 runs (6 to 15 atoms): 30 to 45 s each on 8 vCPUs (AMD EPYC).", "r²SCAN+rVV10 single point of a molecule in our DFT code, with a search for lower electronic states, 2 runs (6 to 15 atoms): 29 to 37 s each on 8 vCPUs (AMD EPYC).", "search for the step's paths with the learned potential PET-MAD and D3(BJ) (121 atoms): 3,203 s on 16 vCPUs (AMD EPYC).", "searches for saddles and their ends with a learned potential, and not DFT, 3 runs (121 atoms): 15 to 159 s each on one shared H100.", "turning groups about their bonds, with no energies: 2 s on 4 vCPUs (AMD EPYC).", "r²SCAN+rVV10 search for saddles and their ends in our DFT code, with the learned potential PET-MAD choosing the steps (121 atoms): 1,135 s on 16 vCPUs (Intel Xeon 6975P-C).", "rev-vdW-DF2 single point in our DFT code, with a search for lower electronic states, 2 runs (115 to 121 atoms): 53 to 54 s each on 16 vCPUs (AMD EPYC).", "RPBE single point in our DFT code, with a search for lower electronic states, 2 runs (115 to 121 atoms): 36 to 41 s each on 16 vCPUs (AMD EPYC).", "HSE06-D3(BJ) single point in our DFT code, with a search for lower electronic states (115 atoms): 262 s on 16 vCPUs (Intel Xeon).", "ωB97M-V single point in our DFT code, with a search for lower electronic states (115 atoms): 944 s on 16 vCPUs (Intel Xeon).", "rev-vdW-DF2 single point of a molecule in our DFT code, with a search for lower electronic states (6 atoms): 48 s on 8 vCPUs (Intel Xeon).", "RPBE single point of a molecule in our DFT code, with a search for lower electronic states (6 atoms): 8 s on 8 vCPUs (AMD EPYC).", "HSE06-D3(BJ) single point of a molecule in our DFT code, with a search for lower electronic states (6 atoms): 48 s on 8 vCPUs (Intel Xeon).", "ωB97M-V single point of a molecule in our DFT code, with a search for lower electronic states (6 atoms): 47 s on 8 vCPUs (AMD EPYC).", "HSE06-D3(BJ) single point in our DFT code, with a search for lower electronic states (121 atoms): 14 s on one H200.", "ωB97M-V single point in our DFT code, with a search for lower electronic states (121 atoms): 29 s on one H200.", "rev-vdW-DF2 single points on 3 structures in our DFT code, with a search for lower electronic states (121 atoms): 127 s on 16 vCPUs (AMD EPYC).", "RPBE single points on 3 structures in our DFT code, with a search for lower electronic states (121 atoms): 157 s on 16 vCPUs (Intel Xeon).", "HSE06-D3(BJ) single points on 3 structures in our DFT code, with a search for lower electronic states (121 atoms): 2,313 s on 16 vCPUs (Intel Xeon).", "ωB97M-V single points on 3 structures in our DFT code, with a search for lower electronic states (121 atoms): 2,657 s on 16 vCPUs (Intel Xeon).", "r²SCAN+rVV10 force constants by finite differences in our DFT code, 4 runs (115 to 121 atoms): 330 to 1,007 s each on 16 vCPUs (AMD EPYC, Intel Xeon).", "r²SCAN+rVV10 force constants by finite differences in our DFT code (6 atoms): 237 s on 8 vCPUs (Intel Xeon)."]}